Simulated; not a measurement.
{"step": "CH2CH* → CH2C* + H*", "face": "TiN(100)", "about": "Part of a network of reactions for the thermal atomic layer deposition of TiN on itself. The slab was cut from the crystal at rev-vdW-DF2's lattice (a = 4.230 Å), and is 6.4 Å thick, with its lowest 50% of atoms held and N and Ti outermost. In rev-vdW-DF2 it had the lowest surface energy of 6 endings with the film's own formula, of 6 low-index faces that aren't polar, each in its smallest cell. In rev-vdW-DF2's tests of this slab with Cl, CO and an adatom, a finer k-mesh than the energies' moved an energy of adsorption by up to 0.03 eV (1.4%), a wider cell (where the site was the same) by 0.010 eV (0.5%), and more held layers by 0.12 eV (6.2%), where the percentages are of those energies' mean size. Its low work function can bring the program's warning of density in the vacuum, but 7.5 Å more vacuum moved the energies of NH₃, NH₂ and Br by under 0.001 eV (0.1% of their binding). Vibrations are taken on a rigid slab, so by the reduced mass the stretch of a bond to one of its N, other than H's, can be a quarter or more too low.", "method": "Plane-wave PAW DFT in our DFT code. rev-vdW-DF2 made the structures and vibrations, from starts that learned potentials proposed, and r²SCAN+rVV10, optB88-vdW and RPBE are single points on those structures. optB88-vdW is close kin to rev-vdW-DF2, so their agreement shows little, and RPBE has no dispersion, so it binds large fragments too weakly. A star marks what is adsorbed. Each fragment is alone in its cell on a clean face, where a film that grows is crowded and rough. Energies are electronic, with no zero-point energy unless they say so. The slab is Ti48N48, with its lowest 48 atoms held, in a cell of 1.07 nm² by 25 Å, with a dipole correction. Its k-mesh is 2×2 shifted for structures and 3×3 for energies, which are extrapolated from a Gaussian smearing of 0.2 eV. Each energy had a search for lower electronic states. rev-vdW-DF2's also tested for a magnet, and the other methods have spin only where it found one. Wavenumbers are with the slab held still, so by the reduced mass the stretch of a bond to one of its atoms is too low, by up to about half where that atom is much the lighter. Reactants and products are each at their lowest found, and apart, from runs that aren't among those timed here. Atoms count as bonded within 1.22 times the sum of their covalent radii plus 0.1 Å, and hollows of different stacking aren't told apart.", "search": "The learned potential PET-MAD began 18 scans and 40 guesses with the bonds half made, and refined the lowest, which it also tried at 24 other places. Another learned potential climbed from 32 copies of the lowest tops. DFT tried 2 of the lowest paths, and a lower one may exist. Moves between sites and conformers are taken to be faster than the step. One calculator jumped between all these structures, which is the likely cause of any warning on its trajectory's energy.", "known_errors": ["Against 15 barriers of small molecules on Ru, Rh, Ir and NiAl, derived from measurements (three are those of functionals that match molecular beams, one of them RPBE), the mean absolute error was 0.41 eV (46% of the mean size) in rev-vdW-DF2, 0.50 (55%) in r²SCAN+rVV10, 0.35 (39%) in optB88-vdW and 0.16 (18%) in RPBE. On average rev-vdW-DF2 put the 7 from the gas 0.56 eV (77%) too low, the 5 splittings on the surface 0.29 eV (31%) too low and the 3 recombinations 0.28 eV (22%) too high. In rev-vdW-DF2, 29 differences between them of over 0.2 eV (0.87 on average) were 58% off, and 86% had the right sign. So rev-vdW-DF2 missed our pass mark (0.2 eV and 25%, with differences under 50% off and 85% right in sign). RPBE met it. Trends between faces are barely tested. No measured case had a halogen, a precursor or a large ligand, or was on Mo or a silicide.", "A random 162 steps were searched again on PET-MAD alone, about three times as hard and from another seed. In rev-vdW-DF2 its top was over 0.1 eV lower (about 14% of a typical barrier) in 24, and that much higher in 11. Only 10 of the lower ones were converged saddles that lead to the products, and those were at most 0.5 eV lower.", "As a test of the program alone, VASP made r²SCAN+rVV10 single points on the same structures for 1099 steps of smaller fragments without spin. Its barriers differed from our DFT code's by a mean 0.004 eV (0.6% of their mean size), and by at most 0.03."], "outcome": "The top is a saddle that was converged on DFT's forces, with a negative curvature along its mode. DFT relaxations from its two sides gave the structures before and after it. Those could stop at 0.05 eV/Å, so either may be a shelf and no true minimum.", "top_above_the_reactants_eV": {"rev-vdW-DF2": 1.17, "r²SCAN+rVV10": 1.21, "optB88-vdW": 1.28, "RPBE": 1.61, "range": "0.44 eV, 33% of their mean size (0.11 eV without RPBE)"}, "reaction_energy_eV": {"rev-vdW-DF2": 0.81, "r²SCAN+rVV10": 0.81, "optB88-vdW": 0.88, "RPBE": 1.15, "range": "0.34 eV, 37% of their mean size (0.07 eV without RPBE)", "signs": "agree"}, "rates": {"about": "By transition-state theory, at kT/h over the highest in free energy of the top and the two sides, with no tunnelling, diffusion or count of equivalent paths. Where two fragments meet, a constant is per site, and is to be multiplied by both coverages. The adsorbate's atoms vibrate harmonically on a rigid slab, with imaginary modes and those under 50 cm⁻¹ raised to that, which understates the entropy of what is loosely bound.", "°C": [200, 300, 400], "forward": {"rev-vdW-DF2_zero_point_change_to_the_top_eV": -0.12, "rev-vdW-DF2_prefactor_over_the_top_at_300_°C_per_s": "1.9e+11", "log10_rate_constant_per_s": {"rev-vdW-DF2": [0.1, 2.1, 3.4], "r²SCAN+rVV10": [-0.4, 1.7, 3.1], "optB88-vdW": [-1.1, 1.0, 2.6], "RPBE": [-4.6, -1.8, 0.1], "range": [4.7, 3.9, 3.3], "range_without_RPBE": [1.2, 1.1, 0.8]}}, "backward": {"rev-vdW-DF2_zero_point_change_to_the_top_eV": -0.03, "rev-vdW-DF2_prefactor_over_the_top_at_300_°C_per_s": "4.8e+12", "log10_rate_constant_per_s": {"rev-vdW-DF2": [9.1, 9.8, 10.2], "r²SCAN+rVV10": [8.7, 9.4, 9.9], "optB88-vdW": [8.7, 9.4, 9.9], "RPBE": [8.1, 8.9, 9.5], "range": [1.0, 0.9, 0.7], "range_without_RPBE": [0.4, 0.4, 0.3]}}}, "in_rev-vdW-DF2": {"apart": {"CH2CH*": "C to 1 Ti", "CH2C*": "C to 1 N and 2 Ti; C to 1 Ti", "H*": "H to 1 Ti"}, "along_the_path": {"before": {"eV_against_the_top_on_the_structures_mesh": -0.73, "parting_C1–H2_Å": 1.13, "bonded": "C to 1 N and 2 Ti; C to 1 Ti"}, "top": {"eV_against_the_top_on_the_structures_mesh": 0.0, "parting_C1–H2_Å": 1.78, "bonded": "C to 1 N and 2 Ti; H to 1 Ti; C to 1 Ti"}, "after": {"eV_against_the_top_on_the_structures_mesh": -0.28, "parting_C1–H2_Å": 2.79, "bonded": "C to 1 N and 2 Ti; H to 1 Ti; C to 1 Ti"}}, "at_the_top": {"bonds_to_the_slab_Å": {"C1–N(s)": [1.4], "C1–Ti(s)": [2.12, 2.48], "H2–Ti(s)": [1.85], "C3–Ti(s)": [2.38]}, "own_bonds_Å": {"C1–C3": 1.42, "C3–H4": 1.09, "C3–H5": 1.1}, "bader_charge_e": -0.57, "bader_charges_e": {"C1": 0.04, "H2": -0.35, "C3": -0.26, "H4": 0.01, "H5": -0.01}, "work_function_eV": {"clean": 3.17, "with_it": 3.66}, "d_band_centre_of_the_bonded_atoms_when_clean_eV": 0.79, "largest_move_of_a_slab_atom_Å": 0.18, "wavenumbers_cm-1": "699i 202 259 445 479 581 663 717 807 1034 1240 1348 1421 2951 3065", "structure_Å": "C1 0.00 0.00 1.21; H2 -1.71 -0.02 1.71; C3 0.86 0.72 2.08; H4 1.27 0.17 2.94; H5 0.68 1.78 2.30; Ti(s) 0.18 -1.68 -0.07; Ti(s) 1.96 0.91 -0.02; N(s) -0.25 0.53 -0.07; Ti(s) -2.40 0.05 -0.01"}}, "run_times": ["a search for a fragment's poses with the learned potential PET-MAD (101 atoms): 144 s on 16 vCPUs (AMD EPYC).", "a search for a step's saddles with the learned potential PET-MAD (101 atoms): 636 s on 16 vCPUs (AMD EPYC).", "rev-vdW-DF2 search for a saddle and its ends in our DFT code, with the learned potential PET-MAD choosing the steps (101 atoms): 485 s on 16 vCPUs (AMD EPYC).", "rev-vdW-DF2 relaxation of a slab in our DFT code (96 atoms): 72 s on 16 vCPUs (Intel Xeon).", "rev-vdW-DF2 single point on a slab in our DFT code, with a search for lower electronic states, 3 runs (96 to 101 atoms): 53 to 339 s each on 16 vCPUs (AMD EPYC, Intel Xeon).", "r²SCAN+rVV10 single point on a slab in our DFT code, with a search for lower electronic states, 2 runs (96 to 101 atoms): 141 to 211 s each on 16 vCPUs (AMD EPYC).", "optB88-vdW single point on a slab in our DFT code, with a search for lower electronic states, 2 runs (96 to 101 atoms): 53 to 88 s each on 16 vCPUs (AMD EPYC).", "RPBE single point on a slab in our DFT code, with a search for lower electronic states, 2 runs (96 to 101 atoms): 54 to 125 s each on 16 vCPUs (AMD EPYC, Intel Xeon).", "searches for saddles and their ends with a learned potential, and not DFT (101 atoms): 16 s on one shared H100.", "rev-vdW-DF2 force constants of an adsorbate by finite differences in our DFT code (101 atoms): 845 s on 16 vCPUs (AMD EPYC)."]}